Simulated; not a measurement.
{"formula": "Zn2MnPd2O8", "space_group": "C2/m", "property": "surface energy and band edges", "of": {"face": "(3 1 -1)", "termination": "O, with O at 0.38 Å and PdO at 0.50 Å beneath it as cut"}, "method": {"name": "r²SCAN on a slab, with HSE06 for the band edges that are marked so", "program": "dft", "known_error": "Magnets with a gap are untested, and on ten faces of other crystals ionisation energies were on average 0.8 eV too low in r²SCAN and 0.4 eV off in HSE06, and up to 1.7 and 1.1 too low."}, "notes": ["The slab was started in the crystal's magnetic order, and no other was tried at the face.", "The band edges are the crystal's own, and leave out the face's states in the gap.", "The moments are sizes, for each element's outermost atoms, however deep those lie. Each is within a sphere whose radius is about 0.4 of its atom's shortest bond, so a change in that bond at the face changes the value by that alone.", "The cut breaks 7.4 Zn–O (1.93 to 2.16 Å), 3.7 Mn–O (1.92 Å) and 3.7 Pd–O (2.01 Å) bonds per nm², for the two new faces together.", "The slab's atoms weren't shaken in DFT, so any distortion that orders the orbitals at the face may have been missed. In our tests with a U on six faces whose ions have a choice of orbitals, shaking lowered two surface energies, by 12 and 23%.", "The slab is bare and stoichiometric. A learned potential (PET-OMat) chose its cut and starting positions, from which r²SCAN relaxed it, with its middle held. A reconstruction may have been missed.", "The remaining notes are on the crystal's structure and ground state.", "r²SCAN can choose the wrong magnetic order, or give one to a crystal that really has none."], "caution": "The crystal's structure or ground state is in some doubt; see the notes after the results.", "values": {"surface_energy_J_per_m2": 1.17, "ionisation_energy_eV": 6.7, "electron_affinity_eV": 5.4, "ionisation_energy_hse06_eV": 7.72, "electron_affinity_hse06_eV": 5.1, "gap_at_face_eV": 0.6, "filled_surface_states_above_valence_top_eV": 0.38, "empty_surface_states_below_conduction_bottom_eV": 0.33, "tensile_surface_stress_averaged_over_directions_N_per_m": 1.0, "outer_atoms_move_out_from_slab_middle_A": {"O": -0.04}, "moment_within_spheres_of_topmost_atoms_μB": {"Mn": 2.31}, "their_moment_within_spheres_in_the_crystal_μB": {"Mn": 2.53}}, "structure": {"cell": {"a": 9.649, "b": 5.927, "c": 5.028, "beta": 100.17}, "sites": [["Zn", "4i", 0.2981, 0, 0.9238], ["Mn", "2a", 0, 0, 0], ["Pd", "4h", 0, 0.2504, 0.5], ["O", "4i", 0.105, 0, 0.3533], ["O", "4i", 0.3886, 0, 0.6099], ["O", "8j", 0.1176, 0.2223, 0.8734]], "relaxed_in": "r²SCAN", "starting_structure": "a calculated one, made by putting other elements into a structure from the Materials Project or the Crystallography Open Database and relaxing it with the learned potential PET-OMat", "slab": {"atoms": 156, "thickness_A": 15.7, "surface_cell": {"a": 10.12, "b": 10.77, "gamma": 96.1}}}, "ground_state": {"method": "r²SCAN", "program": "dft", "energy_above_hull_meV_per_atom": 39, "magnetic_order": "antiferromagnetic"}, "notes_on_the_results": {"notes": ["The remaining notes are on the crystal's structure and ground state.", "Without a U, the gap in r²SCAN of a compound with moments on an open d shell can be several times too narrow."]}, "run_times": {"this_property": ["The learned potential PET-OMat, first guess at the structure, which DFT may not use (26 atoms): 7 s on 4 vCPUs (AMD EPYC).", "The learned potential PET-OMat, screening and relaxations of candidate slabs, 5 runs: from 10 s (at most 96 atoms) to 4.3 min (at most 200 atoms, 6 faces) on 16 vCPUs (Intel Xeon), summing to 11 min.", "r²SCAN relaxation in a fixed cell, 6 runs (spin-polarised, cell with vacuum): from 89 s (78 atoms, 8 k-points, 7 steps) to 13 min (156 atoms, 9 k-points, 5 steps) on 16 vCPUs (Intel Xeon), summing to 30 min.", "r²SCAN single point, 12 runs (spin-polarised): from 9 s (26 atoms, 48 k-points) to 5.1 min (156 atoms, 9 k-points, cell with vacuum) on 16 vCPUs (Intel Xeon), summing to 21 min.", "r²SCAN single point with band energies, 4 runs (spin-polarised): from 10 s (26 atoms, 24 k-points, bands at 1 k-point) to 8.8 min (156 atoms, 9 k-points, bands at 14 k-points, cell with vacuum) on 16 vCPUs (Intel Xeon), summing to 22 min.", "HSE06 single point with band energies (26 atoms, 24 k-points, bands at 3 k-points, spin-polarised): 88 s on 16 vCPUs (Intel Xeon).", "HSE06 single point, 3 runs (spin-polarised, cell with vacuum): from 9.2 min (78 atoms, 6 k-points) to 21 min (104 atoms, 4 k-points) on 16 vCPUs (Intel Xeon), summing to 41 min.", "Together these used 34 vCPU-hours.", "These runs were for 3 cuts of its faces together."]}}